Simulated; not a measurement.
{"material": "A free film of polar orthorhombic (Pca2₁) HfO2 with (101) faces, 8 layers of cations thick, in a 1×2 cell, at its crystal's own lattice, with 3 × (F⁻ added on the polarisation's positive face and O replaced by F on its negative one) in the cell", "series": ["A free film of polar orthorhombic (Pca2₁) HfO2 with (101) faces, 8 layers of cations thick, in a 1×2 cell, at its crystal's own lattice. What changes is what cancels the polarisation's bound charge.", "A free film of polar orthorhombic (Pca2₁) HfO2 with (101) faces, 8 layers of cations thick, in a 1×2 cell, at its crystal's own lattice, with n × (F⁻ added on the polarisation's positive face and O replaced by F on its negative one) in the cell. What changes is the number n.", "A free film of a compound in the phase polar orthorhombic (Pca2₁) with (101) faces, 8 layers of cations thick, in a 1×2 cell, at its crystal's own lattice, with 3 × (F⁻ added on the polarisation's positive face and O replaced by F on its negative one) in the cell. What changes is the compound."], "method": "Plane-wave PAW DFT in VASP 6.6.1, with static nuclei and a 600 eV cutoff, on a neutral periodic film of Hf32O61F6 with 14 Å of vacuum and a dipole correction. It was cut from the crystal's r²SCAN+rVV10 structure (indexed on a cell of 5.225, 5.015 and 5.038 Å at 90.0°, 90.0° and 90.0°), with a face of 5.015 × 14.516 Å at 90.0°. Energies are on a 2×1 k-mesh that is shifted off Γ. Levels are on a 2×1 one with Γ, which can miss a band's edge, and so are HSE06's energies, as differences from r²SCAN+rVV10's. One-shot HSE06 is HSE06's energy and levels on r²SCAN+rVV10's orbitals, without self-consistency. There is no vibrational energy, substrate or electrode. The learned potential PET-MAD, with an electrostatic term of ours, relaxed 1405 arrangements of a face on 1 cut of the crystal, with the inside held, and then 48 whole films. It also relaxed 9 starts made from the forms that like films take at another thickness or strain, in a smaller cell or in a like compound. With steps from PET-MAD, r²SCAN+rVV10 relaxed 6 structures, and this is the lowest that keeps the phase. The others ended +0.00, +0.10, +0.16, +0.16 and +0.19 eV from it. No larger cell was searched, and no other phase unless this film or a like one fell into it. Its cations were cut only as they can be in the face's smallest cell. Every atom was free, with no symmetry. The other functionals' values are single points on that structure and on its crystal's. By our own marks, a film keeps its phase if at most a twentieth of its middle layers' bonds break, as few are new, and as vectors they lie within 0.35 Å of the crystal's on average. A bond that moves by over 1.2 Å counts as broken.", "known_errors": ["We have no measured energy for this sort of ending.", "The crystals' ionisation energies in HSE06, one-shot or self-consistent, against 9 from photoemission on oxides and GaN: 7% off on average (our mark is 10%), and 3 are too large in size; the changes between them are 71% off (mark 50%), and 24 of 27 go the right way. This missed our marks.", "A search with twice the effort, from another seed, found a lower form, by over 0.02 J/m², in 3 of 34 films with an ending or moved ions that keep their phase. The largest gain was 0.09 J/m², or 8% of their mean surface energy.", "The records give the forms so found, but a film with no such start may have missed as much.", "In PBEsol, Quantum ESPRESSO's energies for each area differ from VASP's by 1.1% on average, in 82 of our bare films.", "On average over the 348 of our bare HfO2 films that had both, one-shot HSE06 differs from self-consistent HSE06 by 0.3% in the energy for each area, +0.05 eV (+0.6%) in the ionisation energy and +0.13 eV (+2.5%) in the gap.", "Another code, our DFT code, with its own PAW files, puts the polar, antipolar and tetragonal crystals' r²SCAN+rVV10 energies over the monoclinic's within 2.1 meV per cation of VASP's, and within 3.5%."], "doubts": ["Some of these results are doubtful; see the notes after them."], "thickness_at_the_crystal's_density_nm": 1.45, "r²SCAN+rVV10_phase": "Of the 162 bonds that its middle has as cut, it has broken 1, and it has made 1 new. As vectors they lie 0.18 Å from the crystal's. The coordination there is 6.7. So it keeps its phase.", "energies": {"about": "The film's energy over that of its crystal and the gases, for the area of its two faces, so it's their mean. The cell takes up 6 HF and gives off 3 H2O, as free molecules at 0 K.", "excess_energy_J_per_m2": {"r²SCAN+rVV10": 1.142, "r²SCAN": 0.906, "PBEsol": 0.862, "LDA": 1.044, "one-shot HSE06": 0.824, "spread_as_percent_of_the_main_value": 28}, "the_compound's_usual_phase": "monoclinic (P2₁/c)", "the_film's_energy_over_that_phase's_crystal_and_the_gases_meV_per_cation": {"r²SCAN+rVV10": 369.1, "r²SCAN": 319.0, "PBEsol": 304.9, "LDA": 345.0, "one-shot HSE06": 305.8}, "its_own_crystal's_part_of_that_meV_per_cation": {"r²SCAN+rVV10": 44.8, "r²SCAN": 61.7, "PBEsol": 60.0, "LDA": 48.6, "one-shot HSE06": 71.9}, "energy_of_the_change_from_the_bare_film_eV": {"for": "each pair of charges", "r²SCAN+rVV10": -3.718, "r²SCAN": -3.611, "PBEsol": -3.354, "LDA": -3.521, "one-shot HSE06": -3.354, "methods_agree_on_the_sign": "yes"}}, "r²SCAN+rVV10_stress": {"about": "The film's stress beyond its crystal's, as the mean of its two faces. It's positive where a face would shrink, and x is along the cell's first axis.", "excess_stress_N_per_m": {"xx": -0.12, "yy": 4.08, "xy": -1.01}}, "r²SCAN+rVV10_polarisation": {"the_crystal's_bound_charge_by_formal_charges": "1.82 e on each face of the cell (40 μC/cm²), positive on the bottom", "opposite_charge_of_the_moved_ions_e": 3, "cations'_mean_shift_against_the_anions_along_x_y_and_the_normal_A": {"in_the_crystal": [0.0, -0.199, -0.207], "in_the_film's_middle": [0.002, -0.234, -0.3]}, "about_that_shift": "The film's is the crystal's, plus the mean change in each middle cation's offset from the centre of the 8 anions that are its nearest in the unstrained crystal.", "that_shift_in_the_middle_along_the_crystal's_as_percent_of_it": 132}, "levels_eV": {"the_top's_vacuum_over_the_bottom's": {"r²SCAN+rVV10": -1.24, "r²SCAN": -1.24, "PBEsol": -1.13, "LDA": -1.11}, "about_the_edges": "Against the vacuum beside each face. The film's own edges are its last filled and first empty levels, wherever in the film they lie. The crystal's edges are those of the bulk, placed by the mean potential at the middle layers' cations, so they leave out surface states and confinement.", "the_film's_own_edges": {"r²SCAN+rVV10": {"top": {"ionisation_energy": 6.63, "electron_affinity": 3.0}, "bottom": {"ionisation_energy": 7.87, "electron_affinity": 4.24}, "gap": 3.63}, "one-shot HSE06": {"top": {"ionisation_energy": 7.39, "electron_affinity": 2.53}, "bottom": {"ionisation_energy": 8.63, "electron_affinity": 3.77}, "gap": 4.85}}, "the_crystal's_edges": {"r²SCAN+rVV10": {"top": {"ionisation_energy": 7.16, "electron_affinity": 2.25}, "bottom": {"ionisation_energy": 8.4, "electron_affinity": 3.49}, "gap": 4.91}, "one-shot HSE06": {"top": {"ionisation_energy": 7.92, "electron_affinity": 1.76}, "bottom": {"ionisation_energy": 9.16, "electron_affinity": 3.0}, "gap": 6.15}}, "change_in_the_crystal's_ionisation_energy_from_the_bare_film_as_the_faces'_mean": {"r²SCAN+rVV10": 1.0, "one-shot HSE06": 1.01, "methods_agree_on_the_sign": "yes"}}, "r²SCAN+rVV10_structure": {"about": "Coordinations are Hoppe's effective ones, with their weighted bond lengths. An anion's charge is Bader's, with its hydrogens'. A face's anions are those down to 1.2 Å under its outer layer of cations.", "space_group_within_0.05_A": "P1", "its_cut_leaves_two_like_faces": false, "the_crystal": {"coordination": 6.8, "bond_A": 2.131, "bader_charge_e": 2.66, "anions": ["8 O on 3 cations at 2.10 Å, -1.32 e", "8 O on 4 cations at 2.17 Å, -1.34 e"]}, "layers_of_cations_from_the_top": {"coordination": [5.0, 6.4, 6.6, 6.7, 6.8, 6.7, 6.7, 5.2], "bond_A": [2.031, 2.118, 2.126, 2.13, 2.143, 2.135, 2.14, 2.055], "bader_charge_e": [2.62, 2.65, 2.65, 2.66, 2.66, 2.66, 2.65, 2.64]}, "spacings_between_them_A": [1.726, 1.848, 1.783, 1.845, 1.745, 1.851, 1.654], "their_changes_from_the_crystal's_percent": [-4.8, 1.9, -1.7, 1.8, -3.8, 2.1, -8.8], "each_face's_anions_and_any_foreign_ones_inside": {"top": ["2 F on 1 cation at 1.92 Å, -0.70 e", "1 F on 2 cations at 2.14 Å, -0.77 e", "1 O on 2 cations at 2.01 Å, -1.31 e", "6 O on 3 cations at 2.10 Å, -1.30 e"], "bottom": ["2 F on 1 cation at 1.93 Å, -0.72 e", "1 F on 2 cations at 2.20 Å, -0.76 e", "1 O on 2 cations at 2.00 Å, -1.25 e", "6 O on 3 cations at 2.13 Å, -1.30 e"]}, "cell_A": [[5.015, 0.0, 0.0], [0.0, 14.516, 0.0], [0.0, 0.0, 30.5]], "fractional_positions": {"F": "0.8085 0.1300 0.7709; 0.8967 0.9176 0.7554; 0.0789 0.3080 0.7081; 0.8826 0.0647 0.2812; 0.0004 0.5580 0.2566; 0.1838 0.2904 0.2291", "O": "0.6754 0.5020 0.7236; 0.5073 0.7406 0.7125; 0.5698 0.2492 0.7063; 0.5285 0.9987 0.7039; 0.9903 0.7564 0.7028; 0.0812 0.1157 0.6813; 0.1102 0.5983 0.6764; 0.9479 0.9174 0.6531; 0.4447 0.3765 0.6512; 0.4521 0.8629 0.6507; 0.5569 0.6198 0.6461; 0.9318 0.4259 0.6457; 0.5317 0.1273 0.6454; 0.9309 0.2471 0.6199; 0.9359 0.7383 0.6153; 0.5552 0.9941 0.5936; 0.0823 0.0577 0.5924; 0.4661 0.2556 0.5888; 0.4678 0.7488 0.5876; 0.5617 0.4954 0.5866; 0.0836 0.5575 0.5846; 0.0817 0.8753 0.5607; 0.1040 0.3774 0.5603; 0.4634 0.1254 0.5328; 0.9265 0.1946 0.5314; 0.5472 0.8815 0.5307; 0.4567 0.6236 0.5284; 0.9268 0.6889 0.5276; 0.5657 0.3781 0.5252; 0.9198 0.0088 0.5037; 0.9233 0.5060 0.4988; 0.1042 0.3307 0.4742; 0.0892 0.8259 0.4735; 0.5513 0.7557 0.4728; 0.4537 0.0117 0.4707; 0.5469 0.2521 0.4695; 0.4633 0.5094 0.4656; 0.0927 0.1387 0.4438; 0.0967 0.6386 0.4422; 0.9154 0.9586 0.4161; 0.4630 0.8892 0.4146; 0.9070 0.4711 0.4112; 0.4394 0.3907 0.4078; 0.5467 0.6449 0.4076; 0.5595 0.1339 0.4073; 0.8933 0.2951 0.3986; 0.9094 0.7715 0.3909; 0.0803 0.0976 0.3572; 0.4437 0.7798 0.3536; 0.4377 0.2655 0.3526; 0.0813 0.5985 0.3495; 0.5559 0.5229 0.3495; 0.5483 0.0094 0.3466; 0.1079 0.9177 0.3369; 0.0728 0.4195 0.3245; 0.8834 0.2595 0.3121; 0.8712 0.7721 0.3058; 0.4455 0.6596 0.2916; 0.4149 0.1502 0.2902; 0.5098 0.4010 0.2893; 0.3626 0.9057 0.2658", "Hf": "0.7277 0.1192 0.7101; 0.7285 0.8651 0.7044; 0.7581 0.6331 0.7026; 0.7345 0.3791 0.6975; 0.2656 0.7346 0.6541; 0.2824 0.2379 0.6519; 0.2842 0.0016 0.6470; 0.2659 0.5040 0.6352; 0.7387 0.8628 0.5938; 0.7475 0.3648 0.5877; 0.7430 0.1325 0.5847; 0.7362 0.6328 0.5797; 0.2719 0.9953 0.5348; 0.2805 0.4910 0.5268; 0.2734 0.7619 0.5259; 0.2826 0.2619 0.5245; 0.7347 0.1237 0.4723; 0.7389 0.6221 0.4705; 0.7333 0.8941 0.4687; 0.7480 0.3895 0.4584; 0.2737 0.7582 0.4178; 0.2645 0.2565 0.4147; 0.2713 0.0239 0.4054; 0.2685 0.5264 0.4033; 0.7551 0.8842 0.3612; 0.7237 0.3828 0.3508; 0.7218 0.6619 0.3450; 0.7080 0.1512 0.3413; 0.2507 0.0221 0.2978; 0.2857 0.5230 0.2967; 0.2534 0.7918 0.2962; 0.2512 0.2883 0.2907"}}, "notes_on_the_results": {"doubts": ["By formal charges, the crystal's polarisation and any moved ions leave over 11 μC/cm² on each face. So its energy and stress include those of the field and the changed polarisation throughout it, and aren't its faces' own.", "The bare film that its change counts from is only metastable, 0.27 J/m² over one that has left the phase, in r²SCAN+rVV10."]}, "run_times": ["a crystal's r²SCAN+rVV10 relaxation in VASP, with steps from PET-MAD, 6 runs (12 atoms): 264 to 519 s each on 8 vCPUs (AMD EPYC).", "a search of the faces with the learned potential PET-MAD, 5 runs (48 to 99 atoms): 256 to 1,285 s each on 16 vCPUs (AMD EPYC, Intel Xeon).", "a film's r²SCAN+rVV10 relaxation in VASP, with steps from PET-MAD, 8 runs (99 atoms): 1,122 to 2,361 s each on 32 vCPUs (AMD EPYC, Intel Xeon).", "relaxations with the learned potential PET-MAD, 6 runs (48 to 99 atoms): 42 to 105 s each on 8 vCPUs (AMD EPYC, Intel Xeon).", "a film's single points in VASP, in r²SCAN+rVV10, r²SCAN, PBEsol and the LDA, with Bader's charges by critic2 (99 atoms): 3,000 s on 32 vCPUs (Intel Xeon).", "a film's one-shot HSE06 single point in VASP, after one in r²SCAN+rVV10 (99 atoms): 1,064 s on 32 vCPUs (Intel Xeon).", "a crystal's single points in VASP, in r²SCAN+rVV10, r²SCAN, PBEsol and the LDA, with Bader's charges by critic2, 2 runs (12 to 24 atoms): 176 to 234 s each on 16 vCPUs (AMD EPYC).", "a crystal's one-shot HSE06 single point in VASP, after one in r²SCAN+rVV10 (24 atoms): 243 s on 16 vCPUs (AMD EPYC).", "a crystal's single points in VASP, in r²SCAN+rVV10, r²SCAN, PBEsol and the LDA, with Bader's charges by critic2, 2 runs (12 atoms): 183 to 257 s each on 8 vCPUs (AMD EPYC).", "a crystal's one-shot HSE06 single point in VASP, after one in r²SCAN+rVV10, 3 runs (12 atoms): 124 to 227 s each on 8 vCPUs (AMD EPYC).", "a crystal's r²SCAN+rVV10 relaxation in VASP, with steps from PET-MAD, 3 runs (12 to 24 atoms): 415 to 482 s each on 16 vCPUs (AMD EPYC).", "a film's r²SCAN+rVV10 relaxation in VASP, with steps from PET-MAD, 4 runs (48 atoms): 435 to 1,307 s each on 16 vCPUs (AMD EPYC, Intel Xeon).", "a film's single points in VASP, in r²SCAN+rVV10, r²SCAN, PBEsol and the LDA, with Bader's charges by critic2 (48 atoms): 699 s on 16 vCPUs (AMD EPYC).", "a film's one-shot HSE06 single point in VASP, after one in r²SCAN+rVV10 (48 atoms): 461 s on 16 vCPUs (Intel Xeon).", "a film's HSE06 single point in VASP, after one in r²SCAN+rVV10 (48 atoms): 3,034 s on 32 vCPUs (Intel Xeon).", "a crystal's HSE06 single point in VASP, after one in r²SCAN+rVV10 (12 atoms): 751 s on 32 vCPUs (AMD EPYC).", "a molecule's r²SCAN+rVV10 relaxation in VASP, and its single points in the other functionals, 2 runs (2 to 3 atoms): 457 to 496 s each on 16 vCPUs (AMD EPYC)."]}